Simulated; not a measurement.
{"formula": "CaZr2Pd9", "space_group": "P4/mmm", "property": "optical response and colour of a metal", "method": {"name": "r²SCAN", "program": "dft", "known_error": "In our tests on 21 metals, its reflectance near 633 nm missed the measured one by 4 percentage points in the median, but by 19 to 28 in copper, TiN and AuAl₂, and in an earlier test by 38 in VN."}, "notes": ["The spectrum is that of independent particles, without local fields or spin–orbit coupling. The free electrons' damping isn't calculated, but taken as 0.1 eV. The transitions between bands are smeared by 0.1 eV, and their lifetimes, which would smooth peaks and dips, are left out.", "A reflectance is a flat surface's at normal incidence, and the colour is that of its mirror reflection in daylight. They and ε are means over polarisations. The film is free-standing and has that mean ε, and the sunlight is AM1.5G. The sphere is far smaller than the wavelength, and a value for a range is a mean over photon energy.", "The lowest plasmon is taken as the first energy at which ε₁ rises through zero with an ε₂ under 2, or under 5 if that zero is sharp. The strongest peak of energy loss can lie far higher. Over 8 eV ε₁ often grazes zero, so the plasmon can be many eV wide, and another zero could have counted. Its energy hasn't been tested against measurement."], "values": {"unscreened_plasma_energy_of_free_electrons_eV": 3.61, "polarisation_of_plasmon_and_onset": "none, as they are those of the mean ε", "lowest_plasmon_eV": 9.2, "interband_onset_eV": null, "reflectance_percent": {"450 nm": 61, "550 nm": 62, "633 nm": 59, "650 nm": 58}, "permittivity_at_633_nm": {"ε1": 25, "ε2": 36}, "interband_ε2": {"0.5 eV": 22, "0.75 eV": 11, "1 eV": 9.4, "1.25 eV": 5.7, "1.5 eV": 12, "2 eV": 38, "3 eV": 15, "5 eV": 8.0}, "colour_CIELAB": {"L*": 83, "a*": -4, "b*": 1, "C*": 4}, "sunlight_absorbed_by_an_opaque_piece_percent": 46, "daylight_through_a_10_nm_film_percent": 10, "width_of_hyperbolic_range_eV": 0.0, "absorption_of_a_small_sphere_in_water_um2_per_um3": {"400 to 700 nm": 9.7, "700 to 1350 nm": 2.4}, "mean_interband_ε2_from_800_to_2500_nm": 11}, "structure": {"cell": {"a": 4.024, "c": 12.115}, "sites": [["Ca", "1a", 0, 0, 0], ["Zr", "2g", 0, 0, 0.3321], ["Pd", "1c", 0.5, 0.5, 0], ["Pd", "2e", 0, 0.5, 0.5], ["Pd", "2h", 0.5, 0.5, 0.3384], ["Pd", "4i", 0, 0.5, 0.1767]], "relaxed_in": "r²SCAN", "starting_structure": "a calculated one from the Alexandria database"}, "ground_state": {"method": "r²SCAN", "program": "dft", "energy_above_hull_meV_per_atom": 0, "magnetic_order": "none"}, "notes_on_the_results": {"notes": ["The mean ε₁ first rises through zero at 0.80 eV, but with an ε₂ of 12 that is too damped to count as a plasmon. The lowest zero that is sharp, or has little loss, is the plasmon at 9.20 eV.", "Up to 8 eV, the mean ε₂ of the transitions between bands has local peaks of 41 at 2.2 eV and 18 at 3.6 eV. It is already over 1 at 0.3 eV, the lowest energy that is looked at, so no onset is given. A clear window, in which it stays under 1 just above the plasmon, is looked for only where the plasmon lies under 5 eV.", "Between 0.5 and 5 eV, a small sphere of it in water absorbs with its most prominent peak at 0.80 eV, where its cross-section for each volume is 6.7 μm² per μm³ and ε is 1.8 + 9.0i for the polarisation that absorbs most. By 5 eV that cross-section has risen further, to 66. The sphere's plasmon needs ε₁ near −3.5 and a small ε₂.", "From 3.47 eV to 3.63 eV, ε₁ is negative for one polarisation and positive for another. But to count as hyperbolic it has to be larger in size than ε₂ in both, and no such range is 0.05 eV wide. Within that stretch it comes nearest at 3.59 eV, where ε is −1.1 + 17i across c and 1.1 + 20i along c."]}, "run_times": {"this_property": ["r²SCAN single point with independent-particle optics (12 atoms, 324 k-points, 162-point k-mesh for the optics, 218 bands, k·p interpolation between the k-points): 4.4 min on 4 vCPUs (Intel Xeon)."]}}